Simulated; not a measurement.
{"material": "Cu(001) on Al₂SiO₅(101) (andalusite structure)", "family": "metal films on oxides and halides", "design": {"metal": "Cu(001)", "substrate": "Al2SiO5(101)"}, "interface": "Cu(001) on Al₂SiO₅(101) (andalusite structure)", "metal_structure": "fcc", "model": "A clean film on a clean face, at 0 K. It is strained to a common cell with at least six of its atoms to a layer, and never to a smaller one or a multiple of that, even where the two lattices match, so it usually meets the face at many different sites. The work of adhesion is the work to part them, or twice the metal's surface energy if that is less. The contact angle follows from it by the Young–Dupré equation.", "method": "r²SCAN+rVV10 with PAW at 450 eV, in the DFT code. The learned potential PET-MAD searched for the face's reconstruction and the film's placing, and DFT relaxed the lowest that it found, with the ceramic's lower half held and the film's outer layers rigid. There is no dipole correction. Each material's crystal and surface energy, and an insulator's band edges, were calculated once beforehand, and aren't among this design's timed runs.", "check_against_measurements": {"summary": "The work of adhesion was compared with published wetting, mostly read at second hand (Harding 1970, Ogino 1973, Li 1992, Gladkikh 2015, and others). Nearly all is of liquid drops, whose works were divided by 0.78, the median ratio of the liquids' measured tensions to the calculated surface energies. On 46 pairs, changes were 0.73 J/m² off, against 0.84 for predicting none, but changes of substrate alone were no better than predicting none, and Fe, Co and Ni on silica came out about 1 J/m² too low. So the least change is supported only for a change of metal. A single contact angle, fitted to all pairs, does better, at 0.60. Pairs that reacted in the laboratory were left out, though some are allowed here, such as Ti on MgO. The angle was not scored, and the height and the barrier are unchecked. Three pairs that were found later, on Y₂O₃ and BaTiO₃, were missed by 0.4 to 0.6 J/m², and leave those figures nearly as they are. Only 16 of the listed crystals were compared, so the rest are unchecked, as are films of Sb, Bi and compounds.", "properties": {"work of adhesion": {"bar": "missed, with an error in a change of 0.73 J/m² where at most 0.45 was allowed, and 73% of signs right where 80% were needed", "least_change_taken_as_resolved": "0.8 J/m²"}}, "failed": {"a work of adhesion's change between two substrates": "an error in a change of 0.68 J/m², against a bar of 0.45 and 0.60 for predicting no change"}}, "work_of_adhesion_J_per_m2": 0.84, "work_to_part_J_per_m2": 0.84, "work_to_part_before_sides_relax_J_per_m2": 1.68, "work_to_part_by_PET_MAD_J_per_m2": 0.57, "given_back_as_sides_relax_J_per_m2": {"film": 0.08, "ceramic": 0.76}, "contact_angle_degrees": 126, "metal_surface_energy_J_per_m2": 2.02, "ceramic_surface_energy_mean_of_both_faces_J_per_m2": 1.45, "first_layer_above_highest_ceramic_atom_angstrom": 1.58, "first_layer_to_nearest_ceramic_atom": {"Cu–O": {"least_angstrom": 2.03, "mean_angstrom": 2.61, "film_atoms": 12, "film_atoms_near_the_least": 6, "near_means_within_angstrom": 0.35}, "Cu–Si": {"least_angstrom": 2.87, "mean_angstrom": 3.56, "film_atoms": 12, "film_atoms_near_the_least": 4, "near_means_within_angstrom": 0.35}, "Cu–Al": {"least_angstrom": 2.76, "mean_angstrom": 3.25, "film_atoms": 12, "film_atoms_near_the_least": 6, "near_means_within_angstrom": 0.35}}, "in_the_top_angstrom_of_a_cell_of_the_bare_face": "4 O, 2 Si and 2 Al", "area_angstrom2": 75.2, "film_principal_strains": [0.0431, -0.052], "angle_as_laid_between_film_shortest_in_plane_bond_and_face_shortest_repeat_degrees": 0.0, "k_mesh": [3, 3, 1], "electron_barrier_with_HSE06_edges_eV": 2.87, "ceramic_HSE06_gap_on_its_mesh_eV": 6.85, "barrier_range_over_the_middle_atoms_eV": 0.59, "barrier_definition": "The bulk's HSE06 conduction edge, lined up on the electrostatic potential at the slab's middle atoms, less the slab's r²SCAN+rVV10 Fermi level. The range is the span of those atoms' line-ups. That span is between single sites of a thin, relaxed slab, and isn't the mean's error. In 173 test designs the innermost atoms alone moved the mean by at most about 0.25 eV.", "bulk_HSE06_and_r2SCAN_edges_seconds_on_16_CPUs": 148, "crystals": ["Al₂SiO₅ is indexed in Pnnm, with a = 7.768 Å, b = 7.879 Å, c = 5.551 Å, as DFT relaxed it. It started from the Crystallography Open Database's entry 2101671, which PET-MAD relaxed first."], "structure_relaxed_by_PET_MAD": {"cell_angstrom": [[0.0, 7.879, 0.0], [-9.548, 0.0, 0.0], [0.0, 0.0, 26.729]], "elements": ["O", "O", "O", "O", "Si", "Si", "Al", "Al", "Al", "Al", "O", "O", "O", "O", "O", "O", "O", "O", "O", "O", "O", "O", "Al", "Al", "Al", "Al", "Si", "Si", "O", "O", "O", "O", "O", "O", "O", "O", "Si", "Si", "Al", "Al", "Al", "Al", "O", "O", "O", "O", "O", "O", "O", "O", "O", "O", "O", "O", "Al", "Al", "Al", "Al", "Si", "Si", "O", "O", "O", "O", "Cu", "Cu", "Cu", "Cu", "Cu", "Cu", "Cu", "Cu", "Cu", "Cu", "Cu", "Cu", "Cu", "Cu", "Cu", "Cu", "Cu", "Cu", "Cu", "Cu", "Cu", "Cu", "Cu", "Cu", "Cu", "Cu", "Cu", "Cu", "Cu", "Cu", "Cu", "Cu", "Cu", "Cu", "Cu", "Cu", "Cu", "Cu", "Cu", "Cu", "Cu", "Cu", "Cu", "Cu", "Cu", "Cu", "Cu", "Cu"], "positions_angstrom": [[-2.531, 2.836, 5.5], [-7.305, 1.103, 5.501], [-9.317, 2.972, 5.743], [-4.543, 0.967, 5.743], [-8.151, 2.102, 6.405], [-3.377, 1.837, 6.405], [-6.015, 0.348, 6.413], [-1.241, 3.59, 6.412], [-2.513, 6.768, 7.293], [-7.286, 5.05, 7.292], [-7.08, 3.266, 6.986], [-2.306, 0.673, 6.986], [-6.903, 6.795, 7.153], [-2.129, 5.022, 7.153], [-4.192, 6.745, 7.666], [-8.966, 5.073, 7.666], [-8.707, 1.139, 7.701], [-3.933, 2.8, 7.701], [-6.07, 1.129, 8.038], [-1.296, 2.809, 8.038], [-5.854, 4.717, 8.269], [-1.08, 7.101, 8.269], [-5.653, 2.854, 8.237], [-0.879, 1.085, 8.238], [-7.319, 0.048, 8.715], [-2.545, 3.891, 8.714], [-4.902, 5.906, 8.825], [-0.128, 5.912, 8.825], [-3.765, 5.032, 9.601], [-8.539, 6.787, 9.601], [-5.779, 6.835, 9.797], [-1.005, 4.984, 9.798], [-0.832, 1.059, 10.107], [-5.608, 2.886, 10.106], [-2.851, 2.822, 10.309], [-7.624, 1.119, 10.308], [-1.714, 1.972, 11.132], [-6.489, 1.974, 11.131], [-8.919, 7.904, 11.088], [-4.145, 3.921, 11.09], [-0.979, 5.002, 11.604], [-5.751, 6.826, 11.604], [-0.803, 3.148, 11.782], [-5.572, 0.801, 11.778], [-5.421, 5.048, 11.767], [-0.648, 6.779, 11.764], [-7.512, 6.869, 12.073], [-2.741, 4.959, 12.073], [-2.378, 1.057, 12.349], [-7.152, 2.889, 12.347], [-9.254, 1.075, 12.615], [-4.479, 2.876, 12.618], [-9.052, 4.723, 12.743], [-4.282, 7.105, 12.75], [-8.917, 2.84, 12.912], [-4.144, 1.109, 12.913], [-0.94, 7.755, 13.249], [-5.716, 4.074, 13.249], [-3.362, 5.87, 13.277], [-8.137, 5.96, 13.276], [-6.896, 5.229, 14.037], [-2.12, 6.602, 14.031], [-9.061, 6.904, 14.237], [-4.287, 4.931, 14.246], [-9.141, 8.634, 15.749], [-6.721, 8.547, 15.851], [-4.382, 8.694, 15.715], [-11.574, 8.733, 15.806], [-9.188, 5.838, 15.957], [-6.776, 5.938, 15.939], [-4.416, 6.074, 15.942], [-11.549, 5.961, 15.945], [-9.157, 11.09, 15.714], [-6.801, 11.03, 15.794], [-4.367, 11.155, 15.742], [-11.496, 11.221, 15.848], [-10.341, 9.881, 17.62], [-7.968, 9.843, 17.627], [-5.566, 9.909, 17.616], [-3.196, 9.943, 17.624], [-10.356, 7.325, 17.621], [-7.97, 7.264, 17.629], [-5.58, 7.292, 17.642], [-3.2, 7.346, 17.625], [-10.356, 4.609, 17.642], [-7.973, 4.554, 17.623], [-5.583, 4.584, 17.619], [-3.198, 4.641, 17.629], [-9.162, 8.58, 19.449], [-6.775, 8.58, 19.449], [-4.388, 8.58, 19.449], [-11.549, 8.58, 19.449], [-9.162, 5.954, 19.449], [-6.775, 5.954, 19.449], [-4.388, 5.954, 19.449], [-11.549, 5.954, 19.449], [-9.162, 11.207, 19.449], [-6.775, 11.207, 19.449], [-4.388, 11.207, 19.449], [-11.549, 11.207, 19.449], [-10.356, 9.894, 21.23], [-7.969, 9.894, 21.23], [-5.582, 9.894, 21.23], [-3.195, 9.894, 21.23], [-10.356, 7.267, 21.23], [-7.969, 7.267, 21.23], [-5.582, 7.267, 21.23], [-3.195, 7.267, 21.23], [-10.356, 4.641, 21.23], [-7.969, 4.641, 21.23], [-5.582, 4.641, 21.23], [-3.195, 4.641, 21.23]]}, "structure_relaxed_by_DFT": {"cell_angstrom": [[0.0, 7.879, 0.0], [-9.548, 0.0, 0.0], [0.0, 0.0, 26.729]], "elements": ["O", "O", "O", "O", "Si", "Si", "Al", "Al", "Al", "Al", "O", "O", "O", "O", "O", "O", "O", "O", "O", "O", "O", "O", "Al", "Al", "Al", "Al", "Si", "Si", "O", "O", "O", "O", "O", "O", "O", "O", "Si", "Si", "Al", "Al", "Al", "Al", "O", "O", "O", "O", "O", "O", "O", "O", "O", "O", "O", "O", "Al", "Al", "Al", "Al", "Si", "Si", "O", "O", "O", "O", "Cu", "Cu", "Cu", "Cu", "Cu", "Cu", "Cu", "Cu", "Cu", "Cu", "Cu", "Cu", "Cu", "Cu", "Cu", "Cu", "Cu", "Cu", "Cu", "Cu", "Cu", "Cu", "Cu", "Cu", "Cu", "Cu", "Cu", "Cu", "Cu", "Cu", "Cu", "Cu", "Cu", "Cu", "Cu", "Cu", "Cu", "Cu", "Cu", "Cu", "Cu", "Cu", "Cu", "Cu", "Cu", "Cu", "Cu", "Cu"], "positions_angstrom": [[-2.531, 2.836, 5.5], [-7.305, 1.103, 5.501], [-9.317, 2.972, 5.743], [-4.543, 0.967, 5.743], [-8.151, 2.102, 6.405], [-3.377, 1.837, 6.405], [-6.015, 0.348, 6.413], [-1.241, 3.59, 6.412], [-2.513, 6.768, 7.293], [-7.286, 5.05, 7.292], [-7.08, 3.266, 6.986], [-2.306, 0.673, 6.986], [-6.903, 6.795, 7.153], [-2.129, 5.022, 7.153], [-4.192, 6.745, 7.666], [-8.966, 5.073, 7.666], [-8.707, 1.139, 7.701], [-3.933, 2.8, 7.701], [-6.07, 1.129, 8.038], [-1.296, 2.809, 8.038], [-5.854, 4.717, 8.269], [-1.08, 7.101, 8.269], [-5.653, 2.854, 8.237], [-0.879, 1.085, 8.238], [-7.319, 0.048, 8.715], [-2.545, 3.891, 8.714], [-4.902, 5.906, 8.825], [-0.128, 5.912, 8.825], [-3.765, 5.032, 9.601], [-8.539, 6.787, 9.601], [-5.779, 6.835, 9.797], [-1.005, 4.984, 9.798], [-0.845, 1.059, 10.086], [-5.619, 2.882, 10.086], [-2.858, 2.822, 10.288], [-7.631, 1.118, 10.288], [-1.724, 1.968, 11.122], [-6.498, 1.974, 11.122], [-8.918, 7.9, 11.094], [-4.145, 3.92, 11.095], [-0.98, 5.001, 11.608], [-5.753, 6.821, 11.607], [-0.81, 3.145, 11.764], [-5.584, 0.798, 11.765], [-5.422, 5.046, 11.759], [-0.648, 6.776, 11.757], [-7.519, 6.866, 12.053], [-2.745, 4.952, 12.054], [-2.397, 1.053, 12.322], [-7.172, 2.89, 12.322], [-9.266, 1.072, 12.586], [-4.493, 2.873, 12.589], [-9.061, 4.719, 12.732], [-4.285, 7.102, 12.728], [-8.931, 2.829, 12.912], [-4.157, 1.115, 12.915], [-0.947, 7.755, 13.245], [-5.721, 4.07, 13.248], [-3.367, 5.865, 13.257], [-8.142, 5.958, 13.258], [-6.897, 5.236, 14.012], [-2.121, 6.588, 14.005], [-9.061, 6.902, 14.218], [-4.288, 4.93, 14.225], [-9.144, 8.616, 15.73], [-6.724, 8.577, 15.805], [-4.378, 8.702, 15.653], [-11.558, 8.72, 15.786], [-9.192, 5.819, 15.932], [-6.777, 5.955, 15.917], [-4.418, 6.077, 15.922], [-11.552, 5.947, 15.923], [-9.156, 11.064, 15.657], [-6.787, 11.058, 15.787], [-4.369, 11.157, 15.732], [-11.499, 11.2, 15.814], [-10.342, 9.87, 17.598], [-7.966, 9.846, 17.595], [-5.567, 9.907, 17.594], [-3.194, 9.93, 17.596], [-10.356, 7.317, 17.588], [-7.972, 7.276, 17.59], [-5.583, 7.305, 17.603], [-3.2, 7.345, 17.59], [-10.356, 4.592, 17.607], [-7.973, 4.552, 17.591], [-5.583, 4.585, 17.587], [-3.2, 4.625, 17.592], [-9.162, 8.577, 19.404], [-6.775, 8.577, 19.404], [-4.388, 8.577, 19.404], [-11.548, 8.577, 19.404], [-9.162, 5.95, 19.404], [-6.775, 5.95, 19.404], [-4.388, 5.95, 19.404], [-11.548, 5.95, 19.404], [-9.162, 11.203, 19.404], [-6.775, 11.203, 19.404], [-4.388, 11.203, 19.404], [-11.548, 11.203, 19.404], [-10.355, 9.89, 21.185], [-7.968, 9.89, 21.185], [-5.581, 9.89, 21.185], [-3.194, 9.89, 21.185], [-10.355, 7.264, 21.185], [-7.968, 7.264, 21.185], [-5.581, 7.264, 21.185], [-3.194, 7.264, 21.185], [-10.355, 4.637, 21.185], [-7.968, 4.637, 21.185], [-5.581, 4.637, 21.185], [-3.194, 4.637, 21.185]]}, "run_times": ["search of a film's placings with PET-MAD (112 atoms): 131 s on 16 vCPUs (AMD EPYC).", "r²SCAN+rVV10 relaxation of a slab, 5 runs (48 to 112 atoms): 27 to 374 s each on 16 vCPUs (AMD EPYC, Intel Xeon).", "r²SCAN+rVV10 levels of a slab (112 atoms): 127 s on 16 vCPUs (Intel Xeon)."]}